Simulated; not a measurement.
{"formula": "YMoC2", "space_group": "Pnma", "property": "dilute substitutional solute", "of": {"solute": "Cu"}, "method": {"name": "r²SCAN supercell, relaxed in a fixed cell and corrected for its strain", "program": "dft", "known_error": "In pure non-magnetic metals, plain r²SCAN missed 22 measured heats of solution by 0.13 eV on average and up to 0.5, 32 changes of volume by 0.6 Å³ and up to 3.8, with transition metals' the worst, and 18 bindings with a vacancy by 0.07 eV and up to 0.2, and all three heats at saturation were 0.3 to 0.7 eV too high; no compound was checked."}, "notes": ["One atom of Cu took the place of one of C or Mo or Y in a supercell of 96 atoms that repeats every 11.4 Å, and the atoms were relaxed in the fixed cell. Each of four unlike sites was calculated.", "An element's sites are numbered in the order in which the structure lists them."], "values": {"replaces": "C", "site": ["C", "4c", 0.1573, 0.25, 0.7526], "heat_of_solution_from_its_element_eV": 1.53, "chemical_potential_of_the_replaced_atom_for_that_heat_from_its_element_eV": 0.0, "heat_of_solution_at_saturation_eV": 1.53, "change_of_volume_Å3_per_solute_atom": 8.9}, "structure": {"cell": {"a": 5.704, "b": 3.394, "c": 10.758}, "sites": [["Y", "4c", 0.0873, 0.25, 0.1378], ["Mo", "4c", 0.4011, 0.25, 0.8897], ["C", "4c", 0.1573, 0.25, 0.7526], ["C", "4c", 0.221, 0.25, 0.4821]], "relaxed_in": "r²SCAN", "starting_structure": "a calculated one from the Materials Project"}, "ground_state": {"method": "r²SCAN", "program": "dft", "energy_above_hull_meV_per_atom": 29, "magnetic_order": "none"}, "notes_on_the_results": {"notes": ["Its heat of solution on C1 is 1.53 eV, counted from fcc Cu (space group Fm-3m). By these energies the host lies above a mixture of other phases, and so can't grow in equilibrium. The conditions that those would set stand in for its growth, and of them the one that favours the solute most is taken, with a chemical potential, counted from the element at 0 K, of 0.00 eV for C, in equilibrium with elemental C. The heat would be 2.24 eV on C2, 3.01 eV on Mo and 3.64 eV on Y, in the growth that favours each. None of the compounds of Cu that were calculated would form first in that growth, so the heat at saturation is the same. The higher the heat at saturation, the less dissolves. The host lies 29 meV per atom above its competing phases of other formulas, and is taken as level with them for the chemical potentials, which is a convention: setting them by the host and some of those phases could move a heat by many times that much.", "With the Cu on C1, relaxing moves the nearest atoms: 2 Mo by 0.22 to 0.38 Å outwards. The Cu ends 0.37 Å off the site, and as nearest neighbours has 2 C at 2.27 to 2.51 Å, 2 Mo at 2.38 to 2.43 Å and 2 Y at 2.51 Å. By the cell's stress and the host's bulk modulus, each atom of Cu would swell the crystal by 8.9 Å³, or 68% of a mean atom's volume. For the fixed cell's strain, 0.03 eV has been taken off its energy there. For a large misfit, larger cells changed the heats by up to 0.2 eV in our three tests, and may change them by more. The Cu has next to no moment.", "On C2 the Cu would change the volume by +11.6 Å³, and has 3 Mo at 2.34 to 2.45 Å and 1 Y at 2.63 Å. On Mo it would change the volume by +1.3 Å³, and has 5 C at 2.06 to 2.26 Å. On Y it would change the volume by −0.8 Å³, ends 0.93 Å off the site, and has 3 C at 1.99 Å.", "No site between the atoms was calculated. Each cell was relaxed again after the Cu had been pushed 0.3 Å off its place, so that no symmetry could hold it. That gained no more than 0.02 eV. A lower form may still have been missed. Zero-point motion and the entropy of vibrations are left out."]}, "run_times": {"this_property": ["Choice of a supercell: 2 s on 16 vCPUs (AMD EPYC).", "r²SCAN single point, 11 runs: from 8 s (16 atoms, 750 k-points) to 6.1 min (96 atoms, 5×5×5 k-mesh) on 16 vCPUs, summing to 30 min.", "r²SCAN relaxation in a fixed cell, 12 runs (96 atoms, 3×3×3 k-mesh): from 66 s (8 steps) to 5.5 min (6 steps) on 16 vCPUs, summing to 36 min.", "Together these used 18 vCPU-hours.", "Its runs, timed or not, include those on the perfect crystal, but not any shared ones behind its elements' energies and its competing phases."]}}